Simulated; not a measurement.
{"formula": "Fe3Pd6Au", "space_group": "P2_1/m", "property": "relaxed structure and formation energy", "method": {"name": "r²SCAN", "program": "dft", "known_error": "On magnetic metals in our tests, it missed measured formation enthalpies by 0.08 eV per atom and volumes by 2% on average. Its competing phases and elements may have used any of our builds. Put on one zero, their energies agreed within 0.13 meV per atom in nine of ten, but about one magnetic run in fifty ended in another state."}, "notes": ["A learned potential took the relaxation's first steps, and DFT finished it. No distortion of lower symmetry was looked for, except any that an order of spins or orbitals brings, so the crystal may be unstable against one.", "The values with spin–orbit coupling rest on a further run, with no atom moved and the spins started along c. All the others leave it out.", "The hull is built from a list of measured and predicted phases of these elements, in the same method. Most of those were relaxed by a learned potential and then loosely by DFT, which in a few left the potential's cell as it was.", "In our tests the cohesive energies of 22 transition metals missed by 0.4 eV per atom on average, and a compound carries its elements' errors in proportion.", "The states at the Fermi level are averaged over about 0.1 eV.", "A label such as Fe1 counts that element's sites, in the structure's order.", "The formation energy is relative to ferromagnetic bcc Fe, fcc Pd (ferromagnetic in r²SCAN, unlike the real metal; the moments lower that metal by about 10 meV per Pd atom) and fcc Au.", "Our list of phases has no other structure of this formula, so none was compared.", "r²SCAN puts the magnetic metals Cr, Fe and Co too low in energy beside many of their compounds, so one that has been made can seem unstable, most of all where that element is among its competing phases. In our tests, the formation energies of CoSb, Co₂P, Zr₂Co, HfCo₂, FeGe, FeSi and Cr₃Si lay about 0.1 to 0.2 eV per atom above measured ones, but those of Pt's alloys with Cr or Fe (CrPt₃, FePt, FePt₃ and Fe₃Pt) lay about as far below.", "r²SCAN can give a metal moments that are too large, or that the real one lacks, and can choose the wrong order."], "values": {"formation_energy_eV_per_atom": -0.12, "energy_above_hull_meV_per_atom": 40, "cohesive_energy_eV_per_atom": 4.32, "band_gap_eV": 0.0, "states_at_fermi_level_per_eV_per_atom": 0.52, "unenhanced_sommerfeld_coefficient_mJ_per_K2_per_mol_of_atoms": 1.22, "density_g_per_cm3": 11.36, "volume_Å3_per_atom": 14.67, "magnetic_order": "ferromagnetic", "kind_of_order_is_decided_in_this_method": true, "net_moment_μB_per_formula_unit": 11.95, "formation_energy_with_spin_orbit_eV_per_atom": -0.12, "band_gap_with_spin_orbit_eV": 0.0, "states_at_fermi_level_with_spin_orbit_per_eV_per_atom": 0.51, "dimensions_of_bonding": 3, "is_polar": false, "nearest_neighbours_Å": {"Fe–Pd": 2.54, "Pd–Pd": 2.68, "Pd–Au": 2.72}, "neighbours": {"Fe1": "8 Pd at 2.55 to 2.69 Å, 1 Au at 2.93 Å and 3 Fe (1 at 2.94 and 2 at 2.96 Å) [anticuboctahedron]", "Fe2": "11 Pd at 2.62 to 2.87 Å and 1 Fe at 2.94 Å [anticuboctahedron]", "Fe3": "9 Pd at 2.54 to 2.87 Å, 1 Au at 2.90 Å and 2 Fe at 2.96 Å [anticuboctahedron]", "Pd1 and Pd2": "4 Fe at 2.54 to 2.69 Å, 5 Pd at 2.72 to 3.17 Å and 3 Au at 2.75 to 2.80 Å", "Pd3": "5 Fe (1 at 2.55, 3 at 2.62 and 1 at 2.79 Å), 6 Pd at 2.70 to 3.01 Å and 1 Au at 2.81 Å", "Pd4": "8 Pd at 2.68 to 2.79 Å and 4 Fe (1 at 2.81 and 3 at 2.87 Å) [anticuboctahedron]", "Pd5": "4 Fe (1 at 2.60, 2 at 2.63 and 1 at 2.68 Å), 7 Pd at 2.68 to 3.01 Å and 1 Au at 2.72 Å [anticuboctahedron]", "Pd6": "7 Fe at 2.62 to 2.80 Å and 5 Pd at 2.72 to 2.83 Å [anticuboctahedron]", "Au": "8 Pd at 2.72 to 2.81 Å, 2 Fe at 2.90 and 2.93 Å and 2 Au at 2.93 Å [anticuboctahedron]"}, "lowest_mixture_of_other_formulas": [{"formula": "FePd2", "space_group": "I4/mmm", "share_of_atoms": 0.6, "formation_energy_eV_per_atom": -0.161, "structure_is_from": "Alexandria"}, {"formula": "FePd2Au", "space_group": "P4/mmm", "share_of_atoms": 0.4, "formation_energy_eV_per_atom": -0.16, "structure_is_from": "OQMD"}], "energy_above_that_mixture_meV_per_atom": 40}, "structure": {"cell": {"a": 7.316, "b": 4.459, "c": 9.837, "beta": 113.93}, "sites": [["Fe", "2e", 0.0747, 0.25, 0.2147], ["Fe", "2e", 0.2867, 0.25, 0.0165], ["Fe", "2e", 0.6676, 0.25, 0.6156], ["Pd", "2e", 0.0647, 0.25, 0.7279], ["Pd", "2e", 0.2887, 0.25, 0.5109], ["Pd", "2e", 0.4546, 0.25, 0.3078], ["Pd", "2e", 0.4785, 0.25, 0.8205], ["Pd", "2e", 0.6868, 0.25, 0.1159], ["Pd", "2e", 0.8874, 0.25, 0.9237], ["Au", "2e", 0.8734, 0.25, 0.4181]], "relaxed_in": "r²SCAN", "before_relaxation": {"source": "a calculated one from the Alexandria database", "space_group": "P2_1/m", "cell": {"a": 7.294, "b": 4.483, "c": 9.704, "beta": 110.42}, "sites": [["Fe", "2e", 0.098, 0.25, 0.2243], ["Fe", "2e", 0.2935, 0.25, 0.0296], ["Fe", "2e", 0.6917, 0.25, 0.6324], ["Pd", "2e", 0.0859, 0.25, 0.737], ["Pd", "2e", 0.3058, 0.25, 0.5244], ["Pd", "2e", 0.4805, 0.25, 0.321], ["Pd", "2e", 0.4968, 0.25, 0.8322], ["Pd", "2e", 0.6963, 0.25, 0.1254], ["Pd", "2e", 0.8957, 0.25, 0.9299], ["Au", "2e", 0.891, 0.25, 0.4276]]}}, "run_times": {"relaxation_and_ground_state": ["The learned potential PET-OMat, first guess at the structure, which DFT may not use (20 atoms): 11 s on 4 vCPUs (AMD EPYC).", "r²SCAN single point (20 atoms, 36 k-points, spin-polarised): 55 s on 4 vCPUs (Intel Xeon).", "r²SCAN single point, 44 runs: from 16 s (20 atoms, 120 k-points, light settings) to 6.4 min (80 atoms, 32 k-points, spin-polarised, light settings) on 16 vCPUs, summing to 51 min.", "r²SCAN relaxation, 3 runs (20 atoms, spin-polarised): from 1.9 min (336 k-points, 5 steps) to 3.3 min (140 k-points, 10 steps) on 16 vCPUs (Intel Xeon), summing to 7.3 min.", "r²SCAN single point with band energies, 2 runs (20 atoms, 336 k-points, bands at 117 k-points, spin-polarised): 2.1 to 2.6 min each on 16 vCPUs (Intel Xeon).", "r²SCAN single point with density of states (20 atoms, 72 k-points, 576-point k-mesh for the density of states, spin-polarised): 72 s on 16 vCPUs (Intel Xeon).", "r²SCAN+SOC single point with density of states (20 atoms, 72 k-points, 576-point k-mesh for the density of states): 4.2 min on 16 vCPUs (Intel Xeon).", "Together these used 18 vCPU-hours."]}}